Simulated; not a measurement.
{"formula": "BeCdSi2P4", "space_group": "I-4", "property": "point defect", "of": {"defect": "Al on Be's site"}, "method": {"name": "HSE06 supercell at one k-point, with the atoms held where r²SCAN left them after a search in PBEsol, and corrected for its size", "program": "VASP 6.6.1, with our DFT code for the band gap and the permittivities, and pydefect 0.10.1 for the correction"}, "notes": ["Charges from +1 to −1 were calculated, in a supercell of 48 atoms whose images lie 10.0 Å apart. There, at one mean-value k-point, away from Γ, VASP relaxed nine defect structures with PBEsol, and then, with r²SCAN, the best at each charge that the defect held. A relaxation stops, often at its first step in the second functional, once it is predicted to gain under 4 meV more in the first or 8 meV in the second, and that gain is counted. One that runs out of steps may have up to 50 meV left. The size correction (after Kumagai and Oba) uses a static permittivity of 11.1 to 11.3 by axis.", "Only the nearest neighbours are listed, so longer bonds may be left out.", "A shallow level's depth isn't the hybrid's own, since the model takes its mass and permittivity from the study in r²SCAN.", "The remaining notes are on the crystal's structure and ground state.", "The gap in r²SCAN is typically 20 to 30% too narrow, by our tests."], "caution": "Some of these results are doubtful; see the notes after them.", "values": {"host_band_gap_eV": 2.06, "stable_charges": [1, 0], "transition_levels": [{"charges": "+1/0", "above_valence_band_eV": 2.02, "below_conduction_band_eV": 0.04, "kind": "shallow donor"}]}, "structure": {"cell": {"a": 5.376, "c": 10.466}, "sites": [["Be", "2a", 0, 0, 0], ["Cd", "2c", 0, 0.5, 0.25], ["Si", "2b", 0, 0, 0.5], ["Si", "2d", 0, 0.5, 0.75], ["P", "8g", 0.2257, 0.2668, 0.8856]], "relaxed_in": "r²SCAN", "starting_structure": "a calculated one from the Open Quantum Materials Database"}, "ground_state": {"method": "r²SCAN", "program": "our DFT code", "energy_above_hull_meV_per_atom": 48, "magnetic_order": "none"}, "notes_on_the_results": {"notes": ["VASP then ran HSE06 on two of the defect's structures and on the perfect cell, with the atoms held. Those are the states that were stable in r²SCAN or might become so, and the hybrid hasn't tested any other charge. The valence-band top is the perfect cell's highest level, moved by r²SCAN's step from its k-point to the true top, and the gap of 2.1 eV is HSE06's by our DFT code.", "As the Fermi level rises through the gap, the defect's charge goes from +1 to 0. (+1/0) is shallow: no deeper state of its electron was found, and a hydrogen-like model with a calculated band mass of 0.36 free-electron masses binds it by roughly 0.039 eV. No negative state was found to be stable in the gap.", "Counting from the valence-band top, the study from r²SCAN's energies, in the same gap, has (+1/0) shallow, about 0.039 eV from the conduction-band bottom by a hydrogen-like model.", "At a charge of +1, it has 4 P at 2.36 Å, where Be had 4 P at 2.23 Å.", "In HSE06 some of the charge is in a band at a charge of 0, so that state is left out.", "At a charge of −1 the extra electrons spread widely from each of the search's usual starting structures that settled in PBEsol, whose conduction band lies too low. So three distorted starting structures were relaxed again at a k-point where that band lies 0.12 eV higher. None gave a settled structure with those electrons localised in the gap. A DX centre isn't ruled out.", "These further numbers aren't settled. A state at a charge of 0 isn't counted, since some of the charge is in a band. If it is counted, then by HSE06's own states, at +1 and 0, (+1/0) lies 0.01 eV below the conduction-band bottom. The energy of so spread an electron depends on the cell. At its one k-point, the perfect crystal's lowest empty level lies 0.42 eV above the conduction-band bottom, and the electron gains up to 0.14 eV by exchange with itself."], "on_the_method": {"known_error": "Twenty donors' levels were 0.13 eV from measured ones on average, but the eight deeper than 0.1 eV were 0.3 off and the worst 1.2."}}, "run_times": {"this_property": ["Our DFT code, r²SCAN single point (8 atoms, 75 k-points): 6 s on 4 vCPUs (Intel Xeon Platinum 8488C).", "Our DFT code, HSE06 single point with band energies (8 atoms, 75 k-points, bands at 3 k-points): 46 s on 16 vCPUs (AMD EPYC).", "Our DFT code, r²SCAN single point with band energies (8 atoms, 128 k-points, bands at 4 k-points): 6 s on 4 vCPUs (AMD EPYC).", "Our DFT code, r²SCAN DFPT Γ-point phonons, permittivity and Born charges with their ground state (8 atoms, 5×5×5 k-mesh, further k-points of its own for the field's response): 25 s on 16 vCPUs (AMD EPYC).", "pydefect, finite-size charge corrections, 9 runs: 2 to 3 s each on 4 vCPUs (AMD EPYC), summing to 25 s.", "Its runs, timed or not, include those on the perfect crystal, and the semilocal search for the defect's structures."]}}